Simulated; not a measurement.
{"formula": "K6Na3GaSb4", "space_group": "P6_3/mmc", "property": "Bader charges", "method": {"name": "r²SCAN+rVV10, with Bader's analysis of the density", "program": "our DFT code", "known_error": "In our tests on over 100 crystals, our DFT code's and VASP's mean charges of an element differed by 0.01 e in the median, and by about 0.3 e at most, in perchlorates, where our DFT code's match a calculation with all the electrons."}, "notes": ["Sites are numbered by element in the order of the structure's list, and are given only where an element's atoms differ by 0.05 e or more.", "A Bader charge is not an oxidation state: in a salt it's usually smaller, and in an alloy it also counts how the atoms share the space.", "Our own script averages the atoms' charges, and gives any maximum of the density on a bond between two like atoms of a non-metal or metalloid to those atoms.", "The values leave out spin–orbit coupling.", "The remaining notes are on the crystal's structure and ground state.", "Without spin–orbit coupling, a narrow gap in r²SCAN+rVV10 of a compound of Sb, Te, Hg or Tl can be too wide as well as too narrow."], "structure": {"cell": {"a": 10.103, "c": 10.422}, "sites": [["K", "12k", 0.208, 0.416, 0.5384], ["Na", "6h", 0.1153, 0.2306, 0.25], ["Ga", "2c", "1/3", "2/3", 0.25], ["Sb", "2a", 0, 0, 0], ["Sb", "6h", 0.482, 0.964, 0.25]], "relaxed_in": "r²SCAN+rVV10", "starting_structure": "a calculated one from the Materials Project"}, "values": {"mean_charges_e": {"K": 0.73, "Na": 0.78, "Ga": 0.07, "Sb": -1.69}, "charges_of_unlike_sites_e": {"Sb1": -2.2, "Sb2": -1.53}, "mean_basin_volumes_Å3": {"K": 24.2, "Na": 11.9, "Ga": 25.0, "Sb": 63.8}}, "ground_state": {"method": "r²SCAN+rVV10", "program": "our DFT code", "energy_above_hull_meV_per_atom": 0, "magnetic_order": "none"}, "run_times": {"this_property": ["Our DFT code, r²SCAN+rVV10 single point with Bader charges (28 atoms, 4×4×4 k-mesh): 29 s on 16 vCPUs (AMD EPYC)."]}}